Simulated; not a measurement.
{"formula": "LiPaGeS4", "space_group": "Imma", "property": "effective masses", "method": {"name": "r²SCAN without spin–orbit coupling or phonons, as the bare bands' conductivity masses, averaged over each edge's carriers at 300 K", "program": "The DFT code and BoltzTraP2 26.3.1"}, "notes": ["A carrier's mass is the harmonic mean over directions.", "The distance to the next band is the least at one k-point, among the states within 0.1 eV of the edge.", "Values are capped at 50 mₑ. A heavier mass is only rough, and the interpolation's noise can make it far too light.", "In reality an actinide's 5f bands are much changed by spin–orbit coupling and by correlation, which are left out, so the figures for any edge that is made of them are only a rough guide.", "Coordinates of k are in the reciprocal axes of the conventional cell.", "The remaining notes are on the crystal's structure and ground state.", "Few compounds of Pa have been made, so a missing competing phase is likelier than usual.", "With spin–orbit coupling a gap in r²SCAN is usually too narrow, so it needn't be nearer the real one than the gap without."], "caution": "Some of these results are doubtful; see the notes after them.", "structure": {"cell": {"a": 7.588, "b": 8.092, "c": 11.046}, "sites": [["Li", "4e", 0, 0.25, 0.6427], ["Pa", "4a", 0, 0, 0], ["Ge", "4c", 0.25, 0.25, 0.25], ["S", "8h", 0, 0.0152, 0.2332], ["S", "8i", 0.2343, 0.25, 0.0061]], "relaxed_in": "r²SCAN", "starting_structure": "a calculated one from the Alexandria database"}, "values": {"electron_mass_mₑ": 6.8, "electron_masses_by_direction_mₑ": {"along b": 3.2, "along a": 8.4, "along c": "over 50"}, "electron_density_of_states_mass_mₑ": 7.9, "effective_density_of_conduction_states_at_300_K_per_cm3": 5.5e+20, "conduction_bottom_at": "Γ", "distance_to_the_next_conduction_band_eV": 0.08, "hole_mass_mₑ": 0.92, "hole_masses_by_direction_mₑ": {"along c": 0.64, "along a": 0.79, "along b": 2.3}, "hole_density_of_states_mass_mₑ": 3.6, "effective_density_of_valence_states_at_300_K_per_cm3": 1.7e+20, "valence_top_at": "zone-boundary point k = (0.5, 0, 0.5)", "distance_to_the_next_valence_band_eV": 0.02}, "ground_state": {"method": "r²SCAN", "program": "dft", "energy_above_hull_meV_per_atom": 52, "magnetic_order": "none"}, "notes_on_the_results": {"notes": ["Electrons, whose edge lies at Γ: 3.20 mₑ along b, 8.37 along a and 88 along c, with a harmonic mean of 6.76. Their density-of-states mass, with all bands and valleys, is 7.88 mₑ. At the edge's own wavevector, the next band lies 0.16 eV higher. Among the states within 0.1 eV of the edge, that vertical distance falls to about 0.08 eV.", "The remaining notes are on the crystal's structure and ground state.", "At its size, the gap in r²SCAN is typically 20 to 40% too narrow, by our tests, and can be under half the real one."], "on_the_method": {"known_error": "We have no test on bands as narrow as its electrons', whose masses depend strongly on the functional, and whose real carriers often hop as small polarons."}}, "run_times": {"this_property": ["r²SCAN single point with band energies, 2 runs (14 atoms, 3×3×3 k-mesh): 11 s (bands at 1 k-point) and 20 s (bands at 38 k-points) on 4 vCPUs (Intel Xeon).", "r²SCAN single point with band energies, 5 runs (14 atoms, 3×3×3 k-mesh): from 8 s (bands at 252 k-points) to 29 s (bands at 320 k-points) on 16 vCPUs, summing to 72 s.", "BoltzTraP2, band interpolation and Boltzmann transport (14 atoms, 10 bands, 552 irreducible k-points): 18 s on 4 vCPUs (AMD EPYC).", "Together these used 22 vCPU-minutes."]}}